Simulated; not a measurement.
{"formula": "C9H6Br2Cl2N4O2", "space_group": "P-1", "property": "relaxed structure and formation energy", "method": {"name": "r²SCAN+rVV10", "program": "dft", "known_error": "On molecular and organic crystals with hydrogen in our tests, none with a Hubbard U, it put 14 formation energies 0.1 eV per atom below their measured enthalpies, and made volumes 5% too small, on average. Its competing phases and elements may have used any of our builds. Put on one zero, their energies agreed within 0.13 meV per atom in nine of ten, but about one magnetic run in fifty ended in another state."}, "notes": ["The hull is built from a list of measured and predicted phases of these elements, in the same method. Most of those were relaxed by a learned potential and then loosely by DFT, which in a few left the potential's cell as it was.", "The formation energy leaves out zero-point energy, which matters with so much hydrogen, and in our tests those of compounds rich in N–H bonds lay 0.06 to 0.19 eV per atom below their measured enthalpies.", "The cohesive energy is relative to free atoms, and not to free molecules.", "An organic compound can lie far above the hull and still keep, since its bonds change only over high barriers.", "The groups are judged by their atoms' distances, and leave out bonds to metals.", "A label such as C1 counts that element's sites, in the structure's order.", "The formation energy is relative to graphite, H₂ molecules, O₂ molecules, N₂ molecules, solid Br₂ and Cl₂ molecules.", "Our list of phases has no other structure of this formula, so none was compared."], "caution": "Some of these results are doubtful; see the notes after them.", "structure": {"cell": {"a": 6.832, "b": 8.559, "c": 10.973, "alpha": 99.58, "beta": 99.73, "gamma": 94.57}, "sites": [["C", "2i", -0.0023, 0.1143, 0.3665], ["C", "2i", 0.0861, 0.5393, 0.7594], ["C", "2i", 0.0912, 0.5301, 0.229], ["C", "2i", 0.1443, 0.0271, 0.1847], ["C", "2i", 0.1473, 0.6797, 0.8645], ["C", "2i", 0.1528, 0.4398, 0.1152], ["C", "2i", 0.1497, 0.1316, 0.2995], ["C", "2i", 0.1602, 0.0019, 0.6827], ["C", "2i", 0.1665, 0.0991, 0.8008], ["H", "2i", 0.0067, 0.2264, -0.0124], ["H", "2i", 0.0025, 0.1911, 0.4562], ["H", "2i", 0.2904, 0.9552, 0.0395], ["H", "2i", 0.3198, 0.2883, 0.9344], ["H", "2i", 0.4182, 0.1113, 0.1538], ["H", "2i", 0.4312, 0.2311, 0.8068], ["O", "2i", 0.2953, 0.7755, 0.885], ["O", "2i", 0.3042, 0.4669, 0.0745], ["N", "2i", -0.0013, 0.6811, 0.9358], ["N", "2i", 0.0141, 0.0826, 0.8626], ["N", "2i", 0.2933, 0.035, 0.1192], ["N", "2i", 0.3228, 0.2085, 0.8554], ["Br", "2i", 0.2312, 0.4816, 0.6352], ["Br", "2i", 0.2504, 0.7012, 0.3324], ["Cl", "2i", 0.3507, 0.0286, 0.5998], ["Cl", "2i", 0.3492, 0.2777, 0.3545]], "relaxed_in": "r²SCAN+rVV10", "before_relaxation": {"source": "a measured one from the Crystallography Open Database", "space_group": "P-1", "cell": {"a": 6.95, "b": 8.511, "c": 11.202, "alpha": 100.23, "beta": 98.25, "gamma": 95.33}, "sites": [["C", "2i", 0.0015, 0.1087, 0.3654], ["C", "2i", 0.0854, 0.5374, 0.7542], ["C", "2i", 0.0898, 0.5319, 0.2353], ["C", "2i", 0.1456, 0.0226, 0.1851], ["C", "2i", 0.1488, 0.6762, 0.8606], ["C", "2i", 0.1508, 0.4437, 0.1213], ["C", "2i", 0.1517, 0.1252, 0.2988], ["C", "2i", 0.1553, 0.0071, 0.6833], ["C", "2i", 0.1609, 0.1044, 0.7995], ["H", "2i", 0.003, 0.247, 0.003], ["H", "2i", 0.008, 0.176, 0.444], ["H", "2i", 0.286, 0.964, 0.0535], ["H", "2i", 0.311, 0.279, 0.9178], ["H", "2i", 0.392, 0.097, 0.151], ["H", "2i", 0.404, 0.225, 0.809], ["O", "2i", 0.2957, 0.7706, 0.8817], ["O", "2i", 0.3008, 0.4717, 0.0815], ["N", "2i", 0.0006, 0.6767, 0.9308], ["N", "2i", 0.0103, 0.0887, 0.862], ["N", "2i", 0.2926, 0.0321, 0.1181], ["N", "2i", 0.3157, 0.2163, 0.8524], ["Br", "2i", 0.23, 0.4821, 0.6306], ["Br", "2i", 0.2478, 0.7017, 0.3392], ["Cl", "2i", 0.346, 0.0319, 0.6017], ["Cl", "2i", 0.3505, 0.272, 0.3536]]}}, "values": {"formation_energy_eV_per_atom": -0.216, "energy_above_hull_meV_per_atom": 217, "cohesive_energy_eV_per_atom": 4.77, "band_gap_eV": 0.95, "gap_is_direct": false, "least_direct_gap_eV": 1.08, "density_g_per_cm3": 2.32, "volume_Å3_per_atom": 12.39, "magnetic_order": "none", "covalent_groups_of_non_metals_per_formula_unit": {"C5H5Cl2N3": 1, "C4HBr2NO2": 1}, "dimensions_of_bonding": 0, "is_polar": false, "nearest_neighbours_Å": {"H–N": 1.01, "C–H": 1.08, "C–O": 1.21, "C–C": 1.34, "C–N": 1.34, "C–Cl": 1.73, "C–Br": 1.84}, "neighbours": {"C1": "1 H at 1.08 Å and 2 C at 1.38 Å (C–C–C 119°)", "C2 and C3": "2 C at 1.34 to 1.50 Å (108° apart) and 1 Br at 1.84 Å", "C4 and C9": "2 N at 1.34 to 1.35 Å and 1 C at 1.41 Å", "C5 and C6": "1 O at 1.21 to 1.22 Å, 1 N at 1.38 Å and 1 C at 1.50 Å", "C7 and C8": "2 C at 1.38 to 1.41 Å (120° apart) and 1 Cl at 1.73 Å", "H1": "1 N at 1.06 Å, facing 1 N at 1.69 Å (N–H···N 178°)", "H2": "1 C at 1.08 Å", "H3 and H4": "1 N at 1.01 Å, facing 1 O at 2.00 to 2.10 Å (N–H···O 172 to 175°)", "H5": "1 N at 1.01 Å, facing 1 O at 2.25 Å (N–H···O 147°)", "H6": "1 N at 1.01 Å, facing 1 Br at 2.94 Å (N–H···Br 179°), with 1 Cl to the side at 2.57 Å (N–H···Cl 106°)", "O1 and O2": "1 C at 1.21 to 1.22 Å", "N1": "1 H at 1.06 Å and 2 C at 1.38 Å (C–N–C 111°)", "N2": "2 C at 1.34 and 1.35 Å (121° apart)", "N3 and N4": "2 H at 1.01 Å (117 to 118° apart) and 1 C at 1.35 Å", "Br1 and Br2": "1 C at 1.84 Å", "Cl1 and Cl2": "1 C at 1.73 Å"}, "lowest_mixture_of_other_formulas": [{"formula": "NH4Cl", "space_group": "P-43m", "share_of_atoms": 0.36, "formation_energy_eV_per_atom": -0.706, "structure_is_from": "the Materials Project"}, {"formula": "C", "share_of_atoms": 0.313}, {"formula": "CO2", "space_group": "Pa-3", "share_of_atoms": 0.12, "formation_energy_eV_per_atom": -1.384, "structure_is_from": "the Materials Project"}, {"formula": "N2", "space_group": "P4_2/mnm", "share_of_atoms": 0.1, "formation_energy_eV_per_atom": -0.047, "structure_is_from": "the Materials Project"}, {"formula": "Br2", "share_of_atoms": 0.08}, {"formula": "C2Cl6", "space_group": "Pnma", "share_of_atoms": 0.027, "formation_energy_eV_per_atom": -0.301, "structure_is_from": "the Materials Project"}], "energy_above_that_mixture_meV_per_atom": 217}, "measured": ["Measured at 103 K: a = 6.950 Å, b = 8.511 Å, c = 11.202 Å, α = 100.23°, β = 98.25° and γ = 95.33° (Pilati and Cozzi, CrystEngComm, 2011; COD 7206219). The relaxed volume is 3.2% smaller. In the measured cell, the relaxed fractional coordinates put every atom but H within 0.10 Å of its measured place, and every H within 0.23 Å. A measured place of H is often rough, above all where it was found with X-rays, which hardly see H and put it too near the atom that it is bonded to."], "notes_on_the_results": {"notes": ["DFT reaches this structure both by itself and after a learned potential has taken the relaxation's first steps. No distortion of lower symmetry was looked for, except any that an order of spins or orbitals brings, so the crystal may be unstable against one.", "The strongest bonds, judged by their lengths, form separate C₅H₅N₃Cl₂ and C₄HO₂NBr₂ groups, and the shortest contact between those is H–N at 1.69 Å. Between atoms other than H it is N–N at 2.76 Å.", "No moments survive from a start with parallel spins.", "The band gap is indirect, from the zone-boundary point k = (0.5, 0.5, −0.5) to the zone-boundary point k = (0, 0.5, −0.5). The least direct gap lies at the zone-boundary point k = (0.5, 0.5, −0.5). Here k is in the reciprocal axes of the conventional cell.", "In our tests on crystals of molecules, so narrow a gap in r²SCAN+rVV10 was typically 25 to 40% narrower than HSE06's, which may itself be too narrow."]}, "run_times": {"relaxation_and_ground_state": ["The learned potential PET-MAD, first guess at the structure, which DFT may not use (50 atoms): 28 s on 4 vCPUs (AMD EPYC).", "r²SCAN+rVV10 single point, 2 runs (50 atoms, 18 k-points, spin-polarised): 9 to 12 s each on 16 vCPUs.", "r²SCAN+rVV10 relaxation, 5 runs (50 atoms): from 23 s (40 k-points, 2 steps) to 51 s (72 k-points, 2 steps) on 16 vCPUs (Intel Xeon), summing to 3.1 min.", "r²SCAN+rVV10 single point with band energies, 3 runs (50 atoms, 45 k-points): from 12 s (bands at 29 k-points) to 57 s (bands at 129 k-points) on 16 vCPUs, summing to 87 s.", "Together these used 80 vCPU-minutes."]}}